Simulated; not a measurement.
{"formula": "Rb4Bi2O5", "space_group": "Cm", "property": "electric field gradients and quadrupole couplings", "method": {"name": "r²SCAN", "program": "dft", "known_error": "In our tests on 74 crystals, 83 quadrupole couplings of various elements lay typically 10% from the measured ones, and within 25% four times in five, though small ones can be far off."}, "notes": ["The gradients are for atoms at rest. Vzz is the tensor's principal value of largest size. A coupling is the size of eQVzz/h, for the isotope's tabulated quadrupole moment Q (Stone, IAEA, INDC(NDS)-0833, 2021, and for Bi arXiv:2503.19488). A site's number counts its element's sites in the structure's order. The gradients are calculated with harder PAW data than usual, which can change the gradients at elements other than Bi by about a tenth.", "Spin–orbit coupling is left out, which can move the gradients at and beside Bi. In our tests it moved some heavy elements' by next to nothing, and Bi's in Bi₂Se₃ by over half."], "caution": "Some of these results are doubtful; see the notes after them.", "values": {"sites": {"Rb1": {"Vzz_1e21_V_per_m2": 8.79, "asymmetry": 0.37, "isotope": "87Rb", "quadrupole_coupling_size_MHz": 28.4, "highest_NQR_line_MHz": 14.5}, "Rb2": {"Vzz_1e21_V_per_m2": 12.7, "asymmetry": 0.23, "isotope": "87Rb", "quadrupole_coupling_size_MHz": 41.0, "highest_NQR_line_MHz": 20.7}, "Rb3": {"Vzz_1e21_V_per_m2": -3.04, "asymmetry": 0.06, "isotope": "87Rb", "quadrupole_coupling_size_MHz": 9.82, "highest_NQR_line_MHz": 4.91}, "Rb4": {"Vzz_1e21_V_per_m2": -2.21, "asymmetry": 0.68, "isotope": "87Rb", "quadrupole_coupling_size_MHz": 7.13, "highest_NQR_line_MHz": 3.83}, "Bi1": {"Vzz_1e21_V_per_m2": -60.0, "asymmetry": 0.88, "Vzz_axis": "at 53° to its shortest bond (to O)", "isotope": "209Bi", "quadrupole_coupling_size_MHz": 612, "highest_NQR_line_MHz": 95.3}, "Bi2": {"Vzz_1e21_V_per_m2": -58.6, "asymmetry": 0.91, "Vzz_axis": "at 54° to its shortest bond (to O)", "isotope": "209Bi", "quadrupole_coupling_size_MHz": 598, "highest_NQR_line_MHz": 92.7}, "O1": {"Vzz_1e21_V_per_m2": 8.93, "asymmetry": 0.4, "isotope": "17O", "quadrupole_coupling_size_MHz": 5.53, "highest_NQR_line_MHz": 1.61}, "O2": {"Vzz_1e21_V_per_m2": 8.39, "asymmetry": 0.19, "isotope": "17O", "quadrupole_coupling_size_MHz": 5.19, "highest_NQR_line_MHz": 1.55}, "O3": {"Vzz_1e21_V_per_m2": 8.66, "asymmetry": 0.27, "isotope": "17O", "quadrupole_coupling_size_MHz": 5.36, "highest_NQR_line_MHz": 1.59}}}, "structure": {"cell": {"a": 10.012, "b": 6.773, "c": 8.088, "beta": 99.18}, "sites": [["Rb", "2a", 0, 0, 0], ["Rb", "2a", 0.0156, 0, 0.5131], ["Rb", "2a", 0.3343, 0, 0.363], ["Rb", "2a", 0.6603, 0, 0.633], ["Bi", "2a", 0.3627, 0, 0.8413], ["Bi", "2a", 0.6688, 0, 0.1898], ["O", "2a", 0.5725, 0, 0.9387], ["O", "4b", 0.0695, 0.2718, 0.2776], ["O", "4b", 0.3755, 0.2253, 0.6806]], "relaxed_in": "r²SCAN", "starting_structure": "a calculated one from the Open Quantum Materials Database"}, "ground_state": {"method": "r²SCAN", "program": "dft", "energy_above_hull_meV_per_atom": 30, "magnetic_order": "none"}, "notes_on_the_results": {"notes": ["By Löwdin's projections, Bi1's p orbital along the axis of Vzz holds 0.89 electrons, and the two across it 0.62 each on average; Bi2's p orbital along the axis of Vzz holds 0.90 electrons, and the two across it 0.61 each on average. These counts move charge from anions to cations, so they compare only between sites with like neighbours, and to about 0.03 electron. In our tests such counts followed large changes of a gradient, but not always those of about 10%.", "Where the asymmetry is near 1, Vzz's sign and axis say little.", "The remaining notes are on the crystal's structure and ground state.", "Another structure of this formula, one built by analogy in space group P-1, lies 21 meV per atom below the crystal.", "Without spin–orbit coupling, a wide gap in r²SCAN of an oxide of Bi is typically within about 10% of the measured edge of absorption."]}, "run_times": {"this_property": ["r²SCAN single point with electric field gradients (11 atoms, 144 k-points, 800 eV cutoff): 2.1 min on 4 vCPUs (Intel Xeon).", "r²SCAN single point (11 atoms, 144 k-points): 53 s on 4 vCPUs (Intel Xeon).", "Together these used 12 vCPU-minutes."]}}